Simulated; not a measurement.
{"series": "H replaced by X (4.0 per nm², or 1/4 for each (1×1) cell of the unreconstructed face), on diamond(100)-(2×1), with one H on each dimer atom", "what_changes": "the halogen X", "about": "These values are gathered from the members' own records, and the series may have further members that aren't given here. A pair of members is compared in the methods that have both. The methods disagree on it if two put it in opposite orders, each by more than any stated margin, and it's otherwise too close to tell if one is within that margin. Signs are counted likewise. A percentage is null where the mean size is within the margin. Agreement between methods doesn't show that they're right.", "quantities": [{"quantity": "the mean energy of H(surface) + HX(g) → X(surface) + H₂(g), in eV", "methods_and_checks": ["r²SCAN+rVV10, on the lowest structures that a search on learned potentials and DFT's relaxations found. A mean or a change counts from the starting surface. RPBE, rev-vdW-DF2 and HSE06 are single points on the r²SCAN+rVV10 structures and lattice, and of those only rev-vdW-DF2 has dispersion. The cell keeps the untreated lattice, so a modified layer can be strained. Energies have no zero-point, thermal or spin–orbit terms, and none is a barrier. Against measurements, r²SCAN+rVV10 overbound atoms on metals by a mean 12% of their bonds (28% for halogens), where RPBE erred by 5%, and its shifts of levels were off by 38%. Both missed our marks. No binding energy was checked on a semiconductor."], "members": [{"member": "F", "note": "The added atoms lie on the surface, and break none of its back bonds.", "r²SCAN+rVV10": 0.66, "RPBE": 0.85, "rev-vdW-DF2": 0.65, "HSE06": 0.86}, {"member": "Cl", "note": "The added atoms lie on the surface, and break none of its back bonds.", "r²SCAN+rVV10": 0.61, "RPBE": 0.97, "rev-vdW-DF2": 0.54, "HSE06": 0.89}, {"member": "Br", "note": "The added atoms lie on the surface, and break none of its back bonds.", "r²SCAN+rVV10": 0.56, "RPBE": 0.98, "rev-vdW-DF2": 0.51, "HSE06": 0.9}, {"member": "I", "note": "The added atoms lie on the surface, and break none of its back bonds.", "r²SCAN+rVV10": 0.53, "RPBE": 1.04, "rev-vdW-DF2": 0.48, "HSE06": 0.94}], "agreement": {"margin": 0.03, "all methods": {"on_each_member's_sign": {"agree": 4, "disagree": 0}, "on_each_pair's_order": {"agree": 0, "disagree": 4, "too_close_to_tell": 2}}, "RPBE against r²SCAN+rVV10": {"on_each_member's_sign": {"agree": 4, "disagree": 0}, "on_each_pair's_order": {"agree": 0, "disagree": 4, "too_close_to_tell": 2}, "mean_difference": 0.37, "mean_absolute_difference_as_percent_of_the_mean_size": 62.7, "mean_absolute_difference_in_changes_between_members_as_percent_of_their_mean_size": 231.8}, "rev-vdW-DF2 against r²SCAN+rVV10": {"on_each_member's_sign": {"agree": 4, "disagree": 0}, "on_each_pair's_order": {"agree": 4, "disagree": 0, "too_close_to_tell": 2}, "mean_difference": -0.045, "mean_absolute_difference_as_percent_of_the_mean_size": 7.6, "mean_absolute_difference_in_changes_between_members_as_percent_of_their_mean_size": 40.9}, "HSE06 against r²SCAN+rVV10": {"on_each_member's_sign": {"agree": 4, "disagree": 0}, "on_each_pair's_order": {"agree": 0, "disagree": 3, "too_close_to_tell": 3}, "mean_difference": 0.307, "mean_absolute_difference_as_percent_of_the_mean_size": 52.1, "mean_absolute_difference_in_changes_between_members_as_percent_of_their_mean_size": 156.8}}}, {"quantity": "the rise of the vacuum level over the slab's inside, in eV", "methods_and_checks": ["r²SCAN+rVV10, on the lowest structures that a search on learned potentials and DFT's relaxations found. A mean or a change counts from the starting surface. RPBE, rev-vdW-DF2 and HSE06 are single points on the r²SCAN+rVV10 structures and lattice, and of those only rev-vdW-DF2 has dispersion. The cell keeps the untreated lattice, so a modified layer can be strained. Energies have no zero-point, thermal or spin–orbit terms, and none is a barrier. Against measurements, r²SCAN+rVV10 overbound atoms on metals by a mean 12% of their bonds (28% for halogens), where RPBE erred by 5%, and its shifts of levels were off by 38%. Both missed our marks. No binding energy was checked on a semiconductor."], "members": [{"member": "F", "r²SCAN+rVV10": 1.21, "RPBE": 1.16, "rev-vdW-DF2": 1.17, "HSE06": 1.28}, {"member": "Cl", "r²SCAN+rVV10": 1.44, "RPBE": 1.4, "rev-vdW-DF2": 1.35, "HSE06": 1.47}, {"member": "Br", "r²SCAN+rVV10": 1.51, "RPBE": 1.44, "rev-vdW-DF2": 1.39, "HSE06": 1.52}, {"member": "I", "r²SCAN+rVV10": 1.5, "RPBE": 1.44, "rev-vdW-DF2": 1.36, "HSE06": 1.49}], "agreement": {"margin": 0.03, "all methods": {"on_each_member's_sign": {"agree": 4, "disagree": 0}, "on_each_pair's_order": {"agree": 4, "disagree": 0, "too_close_to_tell": 2}}, "RPBE against r²SCAN+rVV10": {"on_each_member's_sign": {"agree": 4, "disagree": 0}, "on_each_pair's_order": {"agree": 5, "disagree": 0, "too_close_to_tell": 1}, "mean_difference": -0.055, "mean_absolute_difference_as_percent_of_the_mean_size": 3.9, "mean_absolute_difference_in_changes_between_members_as_percent_of_their_mean_size": 10.4}, "rev-vdW-DF2 against r²SCAN+rVV10": {"on_each_member's_sign": {"agree": 4, "disagree": 0}, "on_each_pair's_order": {"agree": 4, "disagree": 0, "too_close_to_tell": 2}, "mean_difference": -0.0975, "mean_absolute_difference_as_percent_of_the_mean_size": 6.9, "mean_absolute_difference_in_changes_between_members_as_percent_of_their_mean_size": 34.4}, "HSE06 against r²SCAN+rVV10": {"on_each_member's_sign": {"agree": 4, "disagree": 0}, "on_each_pair's_order": {"agree": 4, "disagree": 0, "too_close_to_tell": 2}, "mean_difference": 0.025, "mean_absolute_difference_as_percent_of_the_mean_size": 2.1, "mean_absolute_difference_in_changes_between_members_as_percent_of_their_mean_size": 27.1}}}, {"quantity": "the energy to take off CX(g), in eV", "methods_and_checks": ["r²SCAN+rVV10. Each value is one local removal from the lowest structure that a search found, with ligands from within 5 Å. What stays behind was only relaxed, so a value is an upper bound, and can jump by several eV between members with the atom that was within reach and how well its hole heals. All the methods share those structures, so their agreement doesn't make such a jump a trend in etching. None has been checked against a measurement. RPBE, rev-vdW-DF2 and HSE06 are single points on the r²SCAN+rVV10 structures and lattice, and of those only rev-vdW-DF2 has dispersion. The cell keeps the untreated lattice, so a modified layer can be strained. Energies have no zero-point, thermal or spin–orbit terms, and none is a barrier."], "members": [{"member": "F", "note": "Bonds cut: 3 C–C. It had 1 of its 1 ligand already.", "r²SCAN+rVV10": 9.21, "RPBE": 8.29, "rev-vdW-DF2": 9.16, "HSE06": 9.49}, {"member": "Cl", "note": "Bonds cut: 3 C–C. It had 1 of its 1 ligand already.", "r²SCAN+rVV10": 9.3, "RPBE": 8.12, "rev-vdW-DF2": 9.26, "HSE06": 9.51}, {"member": "Br", "note": "Bonds cut: 3 C–C. It had 1 of its 1 ligand already.", "r²SCAN+rVV10": 9.39, "RPBE": 8.12, "rev-vdW-DF2": 9.33, "HSE06": 9.55}, {"member": "I", "note": "Bonds cut: 3 C–C. It had 1 of its 1 ligand already.", "r²SCAN+rVV10": 9.4, "RPBE": 8.0, "rev-vdW-DF2": 9.33, "HSE06": 9.48}], "agreement": {"margin": 0.03, "all methods": {"on_each_member's_sign": {"agree": 4, "disagree": 0}, "on_each_pair's_order": {"agree": 0, "disagree": 4, "too_close_to_tell": 2}}, "RPBE against r²SCAN+rVV10": {"on_each_member's_sign": {"agree": 4, "disagree": 0}, "on_each_pair's_order": {"agree": 0, "disagree": 4, "too_close_to_tell": 2}, "mean_difference": -1.19, "mean_absolute_difference_as_percent_of_the_mean_size": 12.8, "mean_absolute_difference_in_changes_between_members_as_percent_of_their_mean_size": 231.8}, "rev-vdW-DF2 against r²SCAN+rVV10": {"on_each_member's_sign": {"agree": 4, "disagree": 0}, "on_each_pair's_order": {"agree": 5, "disagree": 0, "too_close_to_tell": 1}, "mean_difference": -0.055, "mean_absolute_difference_as_percent_of_the_mean_size": 0.6, "mean_absolute_difference_in_changes_between_members_as_percent_of_their_mean_size": 15.2}, "HSE06 against r²SCAN+rVV10": {"on_each_member's_sign": {"agree": 4, "disagree": 0}, "on_each_pair's_order": {"agree": 2, "disagree": 0, "too_close_to_tell": 4}, "mean_difference": 0.182, "mean_absolute_difference_as_percent_of_the_mean_size": 2.0, "mean_absolute_difference_in_changes_between_members_as_percent_of_their_mean_size": 98.5}}}, {"quantity": "the energy to take off CX₂(g), in eV", "methods_and_checks": ["r²SCAN+rVV10. Each value is one local removal from the lowest structure that a search found, with ligands from within 5 Å. What stays behind was only relaxed, so a value is an upper bound, and can jump by several eV between members with the atom that was within reach and how well its hole heals. All the methods share those structures, so their agreement doesn't make such a jump a trend in etching. None has been checked against a measurement. RPBE, rev-vdW-DF2 and HSE06 are single points on the r²SCAN+rVV10 structures and lattice, and of those only rev-vdW-DF2 has dispersion. The cell keeps the untreated lattice, so a modified layer can be strained. Energies have no zero-point, thermal or spin–orbit terms, and none is a barrier."], "members": [{"member": "F", "note": "Bonds cut: 3 C–C and 1 C–F. It had 1 of its 2 ligands, and took 1 from other atoms.", "r²SCAN+rVV10": 8.82, "RPBE": 7.63, "rev-vdW-DF2": 8.66, "HSE06": 9.07}, {"member": "Cl", "note": "Bonds cut: 3 C–C, 1 C–H and 2 C–Cl. It had none of its 2 ligands, and took 2 from other atoms. With the rest in its lowest known form it would be 9.51 eV in r²SCAN+rVV10.", "r²SCAN+rVV10": 9.75, "RPBE": 8.31, "rev-vdW-DF2": 9.76, "HSE06": 9.66}, {"member": "Br", "note": "Bonds cut: 3 C–C, 1 C–H and 2 C–Br. It had none of its 2 ligands, and took 2 from other atoms.", "r²SCAN+rVV10": 9.8, "RPBE": 8.19, "rev-vdW-DF2": 9.77, "HSE06": 9.63}, {"member": "I", "note": "Bonds cut: 3 C–C, 1 C–H and 2 C–I. It had none of its 2 ligands, and took 2 from other atoms.", "r²SCAN+rVV10": 9.8, "RPBE": 7.99, "rev-vdW-DF2": 9.75, "HSE06": 9.51}], "agreement": {"margin": 0.03, "all methods": {"on_each_member's_sign": {"agree": 4, "disagree": 0}, "on_each_pair's_order": {"agree": 3, "disagree": 2, "too_close_to_tell": 1}}, "RPBE against r²SCAN+rVV10": {"on_each_member's_sign": {"agree": 4, "disagree": 0}, "on_each_pair's_order": {"agree": 3, "disagree": 2, "too_close_to_tell": 1}, "mean_difference": -1.51, "mean_absolute_difference_as_percent_of_the_mean_size": 15.9, "mean_absolute_difference_in_changes_between_members_as_percent_of_their_mean_size": 67.9}, "rev-vdW-DF2 against r²SCAN+rVV10": {"on_each_member's_sign": {"agree": 4, "disagree": 0}, "on_each_pair's_order": {"agree": 3, "disagree": 0, "too_close_to_tell": 3}, "mean_difference": -0.0575, "mean_absolute_difference_as_percent_of_the_mean_size": 0.7, "mean_absolute_difference_in_changes_between_members_as_percent_of_their_mean_size": 17.7}, "HSE06 against r²SCAN+rVV10": {"on_each_member's_sign": {"agree": 4, "disagree": 0}, "on_each_pair's_order": {"agree": 3, "disagree": 1, "too_close_to_tell": 2}, "mean_difference": -0.075, "mean_absolute_difference_as_percent_of_the_mean_size": 2.1, "mean_absolute_difference_in_changes_between_members_as_percent_of_their_mean_size": 56.9}}}, {"quantity": "the energy to take off CX₄(g), in eV", "methods_and_checks": ["r²SCAN+rVV10. Each value is one local removal from the lowest structure that a search found, with ligands from within 5 Å. What stays behind was only relaxed, so a value is an upper bound, and can jump by several eV between members with the atom that was within reach and how well its hole heals. All the methods share those structures, so their agreement doesn't make such a jump a trend in etching. None has been checked against a measurement. RPBE, rev-vdW-DF2 and HSE06 are single points on the r²SCAN+rVV10 structures and lattice, and of those only rev-vdW-DF2 has dispersion. The cell keeps the untreated lattice, so a modified layer can be strained. Energies have no zero-point, thermal or spin–orbit terms, and none is a barrier."], "members": [{"member": "Cl", "note": "Bonds cut: 3 C–C, 1 C–H and 4 C–Cl. It had none of its 4 ligands, and took 4 from other atoms. With the rest in its lowest known form it would be 10.30 eV in r²SCAN+rVV10.", "r²SCAN+rVV10": 12.43, "RPBE": 10.77, "rev-vdW-DF2": 13.0, "HSE06": 12.16}, {"member": "Br", "note": "Bonds cut: 3 C–C, 1 C–H and 4 C–Br. It had none of its 4 ligands, and took 4 from other atoms.", "r²SCAN+rVV10": 12.44, "RPBE": 10.53, "rev-vdW-DF2": 12.96, "HSE06": 12.0}], "agreement": {"margin": 0.03, "all methods": {"on_each_member's_sign": {"agree": 2, "disagree": 0}, "on_each_pair's_order": {"agree": 0, "disagree": 0, "too_close_to_tell": 1}}, "RPBE against r²SCAN+rVV10": {"on_each_member's_sign": {"agree": 2, "disagree": 0}, "on_each_pair's_order": {"agree": 0, "disagree": 0, "too_close_to_tell": 1}, "mean_difference": -1.79, "mean_absolute_difference_as_percent_of_the_mean_size": 14.4, "mean_absolute_difference_in_changes_between_members_as_percent_of_their_mean_size": null}, "rev-vdW-DF2 against r²SCAN+rVV10": {"on_each_member's_sign": {"agree": 2, "disagree": 0}, "on_each_pair's_order": {"agree": 0, "disagree": 0, "too_close_to_tell": 1}, "mean_difference": 0.545, "mean_absolute_difference_as_percent_of_the_mean_size": 4.4, "mean_absolute_difference_in_changes_between_members_as_percent_of_their_mean_size": null}, "HSE06 against r²SCAN+rVV10": {"on_each_member's_sign": {"agree": 2, "disagree": 0}, "on_each_pair's_order": {"agree": 0, "disagree": 0, "too_close_to_tell": 1}, "mean_difference": -0.355, "mean_absolute_difference_as_percent_of_the_mean_size": 2.9, "mean_absolute_difference_in_changes_between_members_as_percent_of_their_mean_size": null}}}]}